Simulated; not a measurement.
{"formula": "ErCu4Cd", "space_group": "F-43m", "property": "Bader charges", "method": {"name": "r²SCAN, with Bader's analysis of the density", "program": "our DFT code", "known_error": "In our tests on ten compounds of lanthanides with 4f in the core, our DFT code's charge on the lanthanide was 0.03 to 0.08 e higher than VASP's, and no other element's differed by more."}, "notes": ["A Bader charge is not an oxidation state: in a salt it's usually smaller, and in an alloy it also counts how the atoms share the space.", "Our own script averages the atoms' charges, and gives any maximum of the density on a bond between two like atoms of a non-metal or metalloid to those atoms.", "Electrons between the atoms, as in an electride, count as an atom's unless the density has a maximum there.", "The remaining notes are on the crystal's structure and ground state.", "Er is calculated as trivalent, with its 4f electrons held in the core, so their moment and levels are left out. Its PAW file is pslibrary's, regenerated with an added f projector that was set by agreement with VASP."], "structure": {"cell": {"a": 7.107}, "sites": [["Er", "4a", 0, 0, 0], ["Cu", "16e", 0.6243, 0.6243, 0.6243], ["Cd", "4c", 0.25, 0.25, 0.25]], "relaxed_in": "r²SCAN", "starting_structure": "a measured one from the Crystallography Open Database"}, "values": {"mean_charges_e": {"Er": 1.57, "Cu": -0.36, "Cd": -0.11}, "mean_basin_volumes_Å3": {"Er": 14.8, "Cu": 14.1, "Cd": 18.7}}, "ground_state": {"method": "r²SCAN", "program": "our DFT code", "energy_above_hull_meV_per_atom": 0, "magnetic_order_without_4f_moments": "none"}, "run_times": {"this_property": ["Our DFT code, r²SCAN single point with Bader charges (6 atoms, 1,024 k-points): 15 s on 4 vCPUs (AMD EPYC)."]}}